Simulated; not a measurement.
{"material": "amorphous Si₆₅B₃₅ oxide", "family": "silicate glasses and oxynitrides", "design": {"base": "B", "second": "Si", "second_percent": 65, "third": null, "third_percent": 0, "fourth": null, "fourth_percent": 0, "nitrogen": 0}, "nominal_atomic_percent": {"B": 12.39, "O": 64.6, "Si": 23.01}, "method": "One cell of this glass, which learned potentials quenched from the melt and DFT then relaxed. One cell's values scatter about the glass's. Springs kept the hot anions from pairing. So fast a quench leaves more disorder than a real glass has, and the composition may really crystallise or unmix. VASP then calculated the cells in r²SCAN+rVV10 at one k-point, without spin. A learned potential proposes how the ions follow a strain or a field, and directions in which it slides are pinned. That can leave one cell's modulus a fifth too high. The moduli are Voigt's averages, an upper bound. Neighbours are counted within 1.32 times the cation's usual distance to its three nearest anions, and their means are over the cations. The mean bond length averages each kind of bond's median. The formation energy is from the elements' crystals and molecules, with no correction. The electrons' responses are plain r²SCAN's. The spectrum is of independent electrons on a finer mesh, with the empty bands raised by HSE06's shift. Tauc's line is fitted where α is 30,000 to 200,000 per cm, and no gap is given where it ends well below the cells' lowest transitions. The index is at 633 nm, from ε∞ in a finite field, with that spectrum's dispersion.", "check_against_measurements": {"summary": "Against measurements on dense films and bulk glasses of oxides and oxynitrides, this method's mean error, and its root-mean-square error in a change, were: density 1% low and 5% (45 cases); Young's modulus 18% low and 21% (29 cases); index 1% high and 3% (34 cases); dielectric constant κ 3% low and 37% (76 cases); Tauc gap 13% low and 23% (31 cases, and 1 with no value). Over amorphous materials of all sorts, they were 1% high and 2% for 50 bond lengths, and 1% high and 13% for 53 coordination numbers. No formation energy or thermal conductivity was compared.", "properties": {"density": {"bar": "met", "least_change_taken_as_resolved": "12%"}, "Young's modulus": {"bar": "missed, with an error in a change of 21% (23% among films), against a bar of 11% and 64% for predicting no change", "least_change_taken_as_resolved": "26%"}, "refractive index": {"bar": "missed, with an error in a change of 4.1% among films, against a bar of 3.5% and 19% for predicting no change", "least_change_taken_as_resolved": "7%"}, "dielectric constant κ": {"bar": "missed, with an error in a change of 37% (45% among films), against a bar of 15% and 90% for predicting no change", "least_change_taken_as_resolved": "57%"}, "Tauc gap": {"bar": "missed, with an error in a change of 23%, against a bar of 9% and 39% for predicting no change", "least_change_taken_as_resolved": "26%"}, "mean bond length": {"bar": "missed, with an error in a change of 2.7% among films, against a bar of 2% and 22% for predicting no change", "least_change_taken_as_resolved": "4%"}, "mean coordination number": {"bar": "missed, with an error in a change of 13% (15% among films), against a bar of 10% and 69% for predicting no change", "least_change_taken_as_resolved": "17%"}}}, "atoms_in_the_cell": {"B": 12, "O": 64, "Si": 23}, "density_g_per_cm3": 2.122, "youngs_modulus_gpa": 52.398, "mean_coordination": 3.657, "mean_bond_length_angstrom": 1.546, "formation_energy_ev_per_atom": -2.838, "bulk_modulus_gpa": 36.724, "shear_modulus_gpa": 20.757, "failures": [], "structure_from_the_learned_potential": {"cubic_cell_side_angstrom": 11.225, "positions_angstrom": {"B": [[2.351, 2.221, 5.093], [6.511, 7.154, 7.4], [10.719, 8.402, 9.539], [9.267, 2.593, 9.235], [10.613, 6.249, 3.557], [5.065, 0.337, 2.267], [8.272, 3.972, 7.289], [6.746, 11.062, 7.738], [1.824, 7.12, 3.417], [11.12, 2.526, 5.386], [5.073, 10.056, 6.083], [7.051, 0.797, 0.966]], "O": [[10.219, 3.504, 5.597], [6.89, 1.188, 7.659], [0.74, 6.323, 3.584], [10.868, 1.837, 0.612], [10.109, 10.72, 11.024], [5.805, 1.815, 5.342], [10.7, 1.215, 5.423], [5.41, 7.405, 3.74], [1.785, 8.487, 3.569], [7.839, 8.338, 3.879], [4.345, 7.864, 1.321], [6.416, 0.59, 2.168], [1.202, 0.463, 10.197], [6.832, 4.746, 9.482], [5.89, 9.659, 5.056], [4.381, 10.921, 1.282], [8.694, 3.164, 10.348], [0.312, 5.563, 6.702], [7.504, 5.11, 2.739], [2.978, 7.763, 10.251], [7.201, 7.77, 8.413], [5.018, 5.449, 1.982], [9.235, 9.25, 1.854], [3.887, 0.303, 9.995], [5.567, 6.227, 7.758], [7.047, 3.659, 6.788], [1.171, 2.899, 5.078], [0.755, 8.433, 9.049], [6.402, 0.418, 11.022], [4.201, 4.533, 9.3], [2.448, 0.965, 5.597], [5.117, 9.307, 10.522], [8.995, 3.07, 8.008], [3.446, 2.868, 4.589], [8.861, 5.168, 6.941], [2.301, 11.063, 7.924], [9.688, 8.636, 8.668], [8.069, 9.082, 10.65], [5.324, 6.657, 10.407], [10.481, 8.591, 4.17], [1.242, 5.802, 9.242], [8.398, 5.538, 0.29], [5.593, 10.477, 7.274], [10.158, 1.564, 9.339], [5.646, 3.205, 3.14], [1.169, 9.832, 5.781], [4.405, 0.841, 3.333], [2.465, 6.994, 7.608], [10.509, 8.212, 10.892], [7.724, 10.356, 8.35], [4.691, 2.707, 7.491], [2.512, 4.264, 7.325], [9.037, 10.705, 4.105], [6.575, 3.719, 0.703], [8.292, 1.345, 0.996], [2.616, 2.315, 9.011], [9.476, 3.732, 1.758], [2.995, 6.51, 3.144], [6.71, 7.428, 6.087], [3.731, 9.959, 5.94], [9.891, 5.917, 4.662], [0.367, 10.818, 3.516], [9.966, 1.66, 3.03], [9.939, 6.282, 2.35]], "Si": [[2.5, 0.717, 9.272], [2.385, 10.762, 6.34], [10.178, 5.072, 5.995], [9.458, 9.314, 0.263], [6.452, 8.186, 4.689], [1.913, 7.326, 9.142], [4.957, 10.85, 10.985], [7.624, 4.291, 10.801], [0.677, 9.413, 4.287], [8.123, 8.942, 9.018], [10.316, 0.483, 4.032], [9.596, 2.149, 1.553], [1.615, 5.565, 7.633], [9.121, 9.204, 3.479], [6.112, 2.341, 6.834], [4.842, 2.2, 4.106], [4.442, 7.894, 10.939], [6.175, 4.359, 2.165], [4.459, 6.84, 2.569], [5.451, 5.561, 9.234], [3.521, 3.446, 8.303], [8.855, 5.214, 1.828], [10.903, 0.826, 10.583]]}}, "structure_relaxed_by_dft": {"cubic_cell_side_angstrom": 11.208, "positions_angstrom": {"B": [[2.34, 2.222, 5.095], [6.494, 7.135, 7.376], [10.706, 8.389, 9.52], [9.25, 2.57, 9.219], [10.58, 6.258, 3.548], [5.063, 0.313, 2.276], [8.262, 3.975, 7.284], [6.737, 11.05, 7.744], [1.817, 7.107, 3.419], [11.086, 2.535, 5.386], [5.064, 10.037, 6.071], [7.055, 0.792, 0.982]], "O": [[10.182, 3.517, 5.583], [6.875, 1.196, 7.664], [0.724, 6.322, 3.571], [10.86, 1.829, 0.612], [10.086, 10.693, 11.005], [5.801, 1.806, 5.336], [10.663, 1.222, 5.439], [5.402, 7.389, 3.711], [1.784, 8.476, 3.575], [7.823, 8.32, 3.864], [4.321, 7.844, 1.3], [6.42, 0.563, 2.182], [1.208, 0.454, 10.195], [6.821, 4.716, 9.45], [5.872, 9.638, 5.038], [4.384, 10.889, 1.279], [8.674, 3.131, 10.337], [0.308, 5.563, 6.685], [7.485, 5.091, 2.723], [3.016, 7.784, 10.175], [7.188, 7.755, 8.386], [5.0, 5.431, 1.961], [9.23, 9.24, 1.859], [3.895, 0.309, 9.978], [5.546, 6.209, 7.743], [7.04, 3.661, 6.77], [1.158, 2.902, 5.081], [0.761, 8.435, 9.026], [6.401, 0.438, 11.012], [4.185, 4.528, 9.301], [2.435, 0.968, 5.607], [5.149, 9.298, 10.499], [8.989, 3.077, 8.001], [3.442, 2.862, 4.594], [8.846, 5.183, 6.954], [2.299, 11.04, 7.925], [9.667, 8.616, 8.657], [8.054, 9.035, 10.648], [5.343, 6.644, 10.391], [10.46, 8.574, 4.173], [1.275, 5.814, 9.207], [8.376, 5.523, 0.274], [5.598, 10.461, 7.254], [10.142, 1.54, 9.319], [5.625, 3.185, 3.123], [1.154, 9.811, 5.793], [4.396, 0.821, 3.338], [2.463, 7.01, 7.547], [10.506, 8.191, 10.879], [7.701, 10.347, 8.38], [4.685, 2.707, 7.484], [2.522, 4.268, 7.302], [9.014, 10.691, 4.114], [6.557, 3.696, 0.69], [8.294, 1.342, 1.016], [2.608, 2.313, 8.996], [9.476, 3.738, 1.756], [2.986, 6.493, 3.139], [6.689, 7.403, 6.062], [3.719, 9.942, 5.938], [9.857, 5.933, 4.656], [0.359, 10.805, 3.529], [9.972, 1.668, 3.038], [9.898, 6.3, 2.343]], "Si": [[2.5, 0.715, 9.266], [2.375, 10.746, 6.34], [10.146, 5.086, 5.985], [9.447, 9.284, 0.268], [6.435, 8.166, 4.668], [1.93, 7.341, 9.09], [4.965, 10.837, 10.965], [7.611, 4.265, 10.773], [0.675, 9.399, 4.294], [8.103, 8.919, 9.012], [10.291, 0.489, 4.047], [9.596, 2.153, 1.561], [1.625, 5.572, 7.593], [9.103, 9.191, 3.481], [6.106, 2.344, 6.824], [4.832, 2.186, 4.103], [4.46, 7.889, 10.904], [6.155, 4.34, 2.15], [4.443, 6.822, 2.551], [5.445, 5.544, 9.219], [3.513, 3.445, 8.292], [8.837, 5.214, 1.815], [10.887, 0.811, 10.568]]}}, "run_times": ["melt and quench on the learned potential PET-MAD-S 1.6, 6 runs (96 to 99 atoms): 2,847 to 3,002 s each on 4 vCPUs (Intel Xeon).", "r²SCAN+rVV10 relaxation in VASP, 6 runs (96 to 99 atoms): 205 to 543 s each on 16 vCPUs (AMD EPYC, Intel Xeon).", "r²SCAN response to a field in VASP, 4 runs (96 to 99 atoms): 680 to 833 s each on 16 vCPUs (AMD EPYC, Intel Xeon).", "r²SCAN response to a field in VASP (again, by damped steps, as the Born charges had missed their sum rule), 3 runs (96 to 99 atoms): 810 to 1,598 s each on 16 vCPUs (AMD EPYC, Intel Xeon).", "r²SCAN+rVV10 force constants in VASP, 4 runs (96 to 99 atoms): 330 to 678 s each on 16 vCPUs (AMD EPYC, Intel Xeon).", "r²SCAN+rVV10 elastic constants in VASP, 5 runs (96 to 99 atoms): 683 to 1,122 s each on 16 vCPUs (AMD EPYC, Intel Xeon).", "HSE06 levels in VASP, 4 runs (96 to 99 atoms): 84 to 115 s each on 16 vCPUs (AMD EPYC, Intel Xeon).", "r²SCAN optical spectrum in VASP, 4 runs (96 to 99 atoms): 266 to 1,040 s each on 16 vCPUs (AMD EPYC, Intel Xeon).", "r²SCAN+rVV10 elastic constants in VASP, with no result: 1,125 s on 16 vCPUs (AMD EPYC)."]}